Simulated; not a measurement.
{"formula": "Ti4W2Al3C3", "space_group": "C2/c", "property": "a calculation that gave no result", "of": {"calculation": "a search for hops corrected by DFT", "settings": {"ion": "Al", "by": "interstitial", "directions": 1}}, "method": {"name": "a search for hops corrected by DFT, for the crystal as relaxed in r²SCAN", "program": "UPET 0.3.1, and the DFT code"}, "structure": {"cell": {"a": 9.039, "b": 5.225, "c": 13.96, "beta": 102.51}, "sites": [["Ti", "8f", 0.1126, 0.0808, 0.089], ["Ti", "8f", 0.2191, 0.0858, 0.411], ["W", "8f", 0.0578, 0.4141, 0.9163], ["Al", "4e", 0, 0.8975, 0.25], ["Al", "8f", 0.1572, 0.4267, 0.2493], ["C", "4c", 0.25, 0.25, 0], ["C", "8f", 0.0838, 0.2486, 0.5]], "relaxed_in": "r²SCAN", "starting_structure": "a calculated one from the Open Quantum Materials Database"}, "ground_state": {"method": "r²SCAN", "program": "dft", "energy_above_hull_meV_per_atom": 12, "magnetic_order": "none"}, "notes_on_the_results": {"notes": ["No barrier is given for interstitial Al, since one candidate hop's saddle wasn't reached or wasn't sought, and the learned potential's rough energy halfway along it, 0.09 eV in this supercell, leaves open that this hop gives a lower path, once 0.17 eV is allowed for that energy's error. The search ran in the learned potential PET-MAD, in a supercell of 72 atoms that repeats every 9.0 Å, with the crystal's lattice held. The interstitial is neutral, since the crystal is a metal. As the potential relaxes it in this supercell, without DFT, the interstitial can rest in several forms. Form A is a pair of Al atoms 2.40 Å apart that share one Al2 site. Form B, which is as low, is a pair of Al atoms 2.40 Å apart that share one Al1 site. Form C, which is 0.25 eV higher, is at (0.16, 0.25, 0.75), with 4 Ti at 2.77 Å, 2 W at 2.76 Å and 3 Al at 2.29 Å. In r²SCAN, form A is the lowest, and form B is 0.01 eV higher and form C is 0.17 eV higher. Energies are counted from the interstitial's lowest form, and the potential's values, in the same supercell, are in brackets. Those values, all of the potential's other figures below and the lengths of the hops come from structures that the potential relaxed and DFT didn't. The interstitial's hops calculated in r²SCAN are one from form A to form B, in which 4 atoms move together, by 2.22, 1.96, 1.43 and 1.13 Å, with its saddle at 0.08 eV (0.12); one from form A to form B, in which 4 atoms move together, by 2.22, 1.95, 1.41 and 1.12 Å, at 0.08 eV (0.12); one from form A to form A, in which 4 atoms move together, by 2.05, 1.88, 1.41 and 1.13 Å, at 0.13 eV (0.09). The potential's own energies, on structures that it relaxed and DFT didn't, give 0.09 eV in this supercell. Taken as they stand, DFT's give a path in the ab plane at 0.09 eV. That figure is at best an upper limit, and doesn't count as a value. In the supercell the potential has 0.21 eV for the saddle that limits its own easiest path, and on the same structures, with no atom moved, a second potential, PET-OMat, has 0.19 eV."]}, "run_times": {"this_calculation": ["The learned potential PET-MAD, relaxations and nudged elastic bands for an interstitial's hops, then single points of the smaller cell in PET-OMat (73 atoms, at least 15 paths, minima and saddles relaxed again with 289 atoms): 72 min on 16 vCPUs (AMD EPYC).", "The learned potential PET-MAD, finite-difference Hessian to precondition DFT's steps, 6 runs (73 atoms): 44 s to 1.8 min each on 4 vCPUs, summing to 7.4 min.", "r²SCAN single point, 12 runs (73 atoms, 75 k-points): 74 s to 4.2 min each on 16 vCPUs, summing to 31 min.", "Together these used 28 vCPU-hours."]}}